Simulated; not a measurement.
{"formula": "Zn2InGa2", "space_group": "I4/mmm", "property": "surface energy and work function", "of": {"face": "(1 0 1)", "termination": "half a plane of In, with Ga at 0.94 Å beneath it as cut"}, "method": {"name": "r²SCAN on a slab", "program": "dft", "known_error": "In our r²SCAN tests, work functions were 0.2 eV too low on average and up to 0.7 (37 faces of 16 crystals), and five elements' mean surface energies within 21% of measurement; compounds' are untested."}, "notes": ["The surface stress is rough: in our test on one face of a metal, it went from 0.8 to 1.9 N/m with the mesh and the thickness.", "The cut leaves half of one plane on each side, and a face that ends in a whole plane can have very different values.", "The cut breaks 16.2 Zn–In (3.05 Å), 8.1 Ga–Ga (2.79 Å) and 8.1 Zn–Ga (2.63 Å) bonds per nm², for the two new faces together.", "The slab is bare and stoichiometric. A learned potential (PET-OMat) chose its cut and starting positions, from which r²SCAN relaxed it. A reconstruction may have been missed, and no other thickness was tried."], "values": {"surface_energy_J_per_m2": 0.66, "work_function_eV": 4.29, "tensile_surface_stress_averaged_over_directions_N_per_m": 0.6, "outer_atoms_move_out_from_slab_middle_A": {"In": -0.25}}, "structure": {"cell": {"a": 3.952, "c": 11.831}, "sites": [["Zn", "4e", 0, 0, 0.3964], ["In", "2a", 0, 0, 0], ["Ga", "4d", 0, 0.5, 0.25]], "relaxed_in": "r²SCAN", "starting_structure": "a calculated one from the Alexandria database", "slab": {"atoms": 40, "thickness_A": 15.0, "surface_cell": {"a": 6.54, "b": 7.9, "gamma": 72.4}}}, "ground_state": {"method": "r²SCAN", "program": "dft", "energy_above_hull_meV_per_atom": 55, "magnetic_order": "none"}, "notes_on_the_results": {"notes": ["Another cut of this face gives 0.7 J/m², as the mean of its two sides."]}, "run_times": {"this_property": ["The learned potential PET-OMat, first guess at the structure, which DFT may not use (5 atoms): 9 s on 4 vCPUs (AMD EPYC).", "The learned potential PET-OMat, screening and relaxations of candidate slabs, 3 runs (at most 112 atoms): from 41 s (1 face) to 9.8 min (12 faces) on 16 vCPUs (AMD EPYC), summing to 11 min.", "r²SCAN relaxation in a fixed cell, 5 runs (cell with vacuum): from 14 s (15 atoms, 100 k-points, 5 steps) to 1.8 min (40 atoms, 30 k-points, 4 steps) on 16 vCPUs, summing to 4.0 min.", "r²SCAN single point, 6 runs: from 25 s (30 atoms, 98 k-points, cell with vacuum) to 69 s (40 atoms, 63 k-points, cell with vacuum) on 16 vCPUs, summing to 4.3 min.", "r²SCAN single point, 4 runs: from 63 s (5 atoms, 2,156 k-points) to 1.9 min (5 atoms, 2,340 k-points) on 4 vCPUs (Intel Xeon), summing to 6.6 min.", "Together these used 5.7 vCPU-hours.", "These runs were for 5 cuts of its faces together."]}}